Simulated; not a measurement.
{"formula": "NiAlGe", "space_group": "P4/nmm", "property": "optical response and colour of a metal", "method": {"name": "r²SCAN", "program": "dft", "known_error": "In our tests on 21 metals, its reflectance near 633 nm missed the measured one by 4 percentage points in the median, but by 19 to 28 in copper, TiN and AuAl₂, and in an earlier test by 38 in VN."}, "notes": ["The spectrum is that of independent particles, without local fields or spin–orbit coupling. The free electrons' damping isn't calculated, but taken as 0.1 eV. The transitions between bands are smeared by 0.1 eV, and their lifetimes, which would smooth peaks and dips, are left out.", "A reflectance is a flat surface's at normal incidence, and the colour is that of its mirror reflection in daylight. They and ε are means over polarisations. The film is free-standing and has that mean ε, and the sunlight is AM1.5G. The sphere is far smaller than the wavelength, and a value for a range is a mean over photon energy. The dip is the lowest clear local minimum from 390 to 750 nm, and its place is only rough.", "The lowest plasmon is taken as the first energy at which ε₁ rises through zero with an ε₂ under 2, or under 5 if that zero is sharp. The strongest peak of energy loss can lie far higher. Over 8 eV ε₁ often grazes zero, so the plasmon can be many eV wide, and another zero could have counted. Its energy hasn't been tested against measurement."], "caution": "The crystal's structure or ground state is in some doubt; see the notes after the results.", "values": {"unscreened_plasma_energy_of_free_electrons_eV": 5.27, "least_unscreened_plasma_energy_over_polarisations_eV": 4.04, "polarisation_of_plasmon_and_onset": "across c", "lowest_plasmon_eV": 18.29, "interband_onset_eV": null, "reflectance_percent": {"450 nm": 40, "550 nm": 47, "633 nm": 43, "650 nm": 42}, "permittivity_at_633_nm": {"ε1": 10, "ε2": 14}, "dip_in_reflectance": {"wavelength_nm": 470, "reflectance_percent": 39}, "interband_ε2": {"0.5 eV": 18, "0.75 eV": 20, "1 eV": 18, "1.25 eV": 14, "1.5 eV": 11, "2 eV": 15, "3 eV": 16, "5 eV": 12}, "colour_CIELAB": {"L*": 73, "a*": -3, "b*": 6, "C*": 6}, "sunlight_absorbed_by_an_opaque_piece_percent": 48, "daylight_through_a_10_nm_film_percent": 27, "width_of_hyperbolic_range_eV": 0.0, "absorption_of_a_small_sphere_in_water_um2_per_um3": {"400 to 700 nm": 12, "700 to 1350 nm": 7.8}, "mean_interband_ε2_from_800_to_2500_nm": 16}, "structure": {"origin_choice": 2, "cell": {"a": 3.947, "c": 5.498}, "sites": [["Ni", "2a", 0.75, 0.25, 0], ["Al", "2c", 0.25, 0.25, 0.2738], ["Ge", "2c", 0.25, 0.25, 0.7311]], "relaxed_in": "r²SCAN", "starting_structure": "a calculated one from the Alexandria database"}, "ground_state": {"method": "r²SCAN", "program": "dft", "energy_above_hull_meV_per_atom": 113, "magnetic_order": "none"}, "notes_on_the_results": {"notes": ["The free electrons' plasma energy is 5.27 eV (5.8 across c and 4.0 along c). The plasmon is given for light polarised across c, where the crystal conducts best. That polarisation's ε₁ first rises through zero at 1.66 eV, but with an ε₂ of 11 that is too damped to count as a plasmon. The lowest zero that is sharp, or has little loss, is the plasmon at 18.29 eV.", "Up to 8 eV, the mean ε₂ of the transitions between bands has local peaks of 17 at 2.2 eV and 21 at 3.3 eV. For light polarised across c, the ε₂ of the transitions between bands is already over 1 at 0.3 eV, the lowest energy that is looked at, so no onset is given. A clear window, in which it stays under 1 just above the plasmon, is looked for only where the plasmon lies under 5 eV.", "At 633 nm, depending on the polarisation, it reflects 41% across c and 48% along c, a contrast of 7 points.", "Between 0.5 and 5 eV, a small sphere of it in water absorbs with its most prominent peak at 2.52 eV, where its cross-section for each volume is 15 μm² per μm³ and ε is 2.8 + 13i for the polarisation that absorbs most. By 5 eV that cross-section has risen further, to 44. The sphere's plasmon needs ε₁ near −3.5 and a small ε₂.", "From 0.88 eV to 1.66 eV, ε₁ is negative for one polarisation and positive for another, and that is the widest of several such stretches. But to count as hyperbolic it has to be larger in size than ε₂ in both, and no such range is 0.05 eV wide. Within that stretch it comes nearest at 1.28 eV, where ε is −10 + 16i across c and 7.9 + 12i along c.", "The remaining notes are on the crystal's structure and ground state.", "Another structure of this formula, one from the Materials Project in space group F-43m, lies 84 meV per atom below the crystal."]}, "run_times": {"this_property": ["r²SCAN single point with independent-particle optics (6 atoms, 720 k-points, 180-point k-mesh for the optics, 73 bands, k·p interpolation between the k-points): 51 s on 4 vCPUs (Intel Xeon)."]}}